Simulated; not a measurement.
{"material": "amorphous SiO₂/largely crystalline HfO₂ with an oxide layer of 50% Be and 50% La, at 3.6×10¹⁴ cations/cm²", "family": "thinner and thicker dipole layers between amorphous silica and largely crystalline hafnia", "design": {"dopant": "La", "codopant": "Be", "share": 50, "cations": 4}, "added_cations_1e14_per_cm2": {"Be": 1.81, "La": 1.81}, "method": "Learned potentials made this structure. NEP89 quenched the two films, and PET-MAD relaxed them, and then, with every mass set to 25 u, melted the middle of the stack at 5000 K, held it at 3200 K for 4.5 ps, cooled it to 1400 K in 9 ps and then to 100 K, and relaxed it. r²SCAN at 500 eV (PAW, Γ point, dipole correction) then relaxed it for up to 12 steps, towards 0.12 eV/Å. Atoms tagged 0 stayed where the potentials put them, and those tagged 2 moved as one body. The undoped stacks' and crystalline oxides' values were calculated beforehand in the DFT code, with the same PAW files. A threshold shift is the vacuum step of a blank, which is the same stack with a layer of HfO₂, less this stack's. The blank's layer has as many cations as this one. What HSE06 adds to the blank is taken from a blank with eight. No cell was tested for whether bonds still join the silica to the hafnia.", "check_against_measurements": "At this dose the method failed its check. With La, Al and Y, mean shifts from the blank were 0.165 V off, where predicting no shift gives 0.166, though the three came out in the measured order. From the stack with no layer, which wasn't the check's zero, they were 0.05 V off. The measured values were interpolated or scaled from other doses, and the other elements and quantities are unchecked at this one. No measured shift was compared for Be. Measured with La alone, in other stacks: −55 mV for each 10¹⁴/cm² (Suarez-Segovia et al., IEEE Electron Device Letters), and −0.35 V from a cap of unknown dose (Sato et al., VLSI Symposium 2008).", "limits": "There is no silicon channel, gate metal or fixed charge, and the layer was put at the interface by hand. The potentials have no explicit long-range electrostatics. PET-MAD's energies favour large dipoles more than r²SCAN's do, so it probably exaggerates differences between layers. The slab's free faces can set its gap. The melt's height is fixed by an assumed volume for each oxide, which the added thickness mostly repeats.", "note": "This is one small glass. Its step scatters from glass to glass by 0.6 to 1.2 V, depending on the layer, so only the mean of many is a prediction. A state's shares are as the DFT code divides it among the atoms, and another division would give other shares.", "zero_of_the_shifts": "The blank only adds HfO₂ to HfO₂, which should shift nothing, yet its vacuum step lies 0.21 ± 0.05 V from that of the stack with no layer, for an unknown cause. So the zero of these shifts is unsure by about that much, and those from the blank were mostly more negative than the measured ones.", "threshold_shift_of_all_cells_V": {"mean": -0.301, "standard_error": 0.077, "cells": 127, "mean_from_the_stack_with_no_layer": -0.089}, "r2SCAN": {"vacuum_step_hafnia_less_silica_eV": -1.248, "slab_gap_eV": 3.84, "highest_filled_state_shares": {"Si": 0.0, "O": 0.93, "Hf": 0.07, "La": 0.0, "Be": 0.0}, "lowest_empty_state_shares": {"Si": 0.01, "O": 0.47, "Hf": 0.48, "La": 0.03, "Be": 0.0}, "threshold_shift_V": -0.099, "largest_force_left_eV_per_angstrom": 0.087, "dopants": {"Be": {"effective_coordination_number": 2.98, "oxygen_bond_angstrom": 1.52, "share_of_its_oxygens_on_Si": 0.4, "share_of_its_oxygens_on_Hf": 0.6}, "La": {"effective_coordination_number": 4.53, "oxygen_bond_angstrom": 2.378, "share_of_its_oxygens_on_Si": 0.33, "share_of_its_oxygens_on_Hf": 0.89}}, "Si_O_Si_bridges": 42, "oxygens_on_one_Si": 12, "O_O_bonds": 0}, "structure_from_the_learned_potentials": {"cell_angstrom": [10.5, 10.5, 27.0], "elements": "Si O Si O O Si Si O Si O O O O Si O Si O O O O Si O Si O O Si Si Si O O O O Si O O Si O O O Si O O O Si O Si O O O O O O O Si Si O O O O O O O Si Si Si O Si O O Si O O Hf Hf Hf Hf Hf O O O Hf Hf O Hf Hf O O O O O O Hf O O O O O O Hf Hf O Hf O O O O O O Hf O O O Hf O Hf O Hf Hf O O O O O Hf O Hf O O O O O Hf Hf O Hf Hf O O O O O O O O O O O La O Be La Be O", "tags": "111100101001000000000101111000010101001010100010101100110001111111110011222122222111221121121212111112121112121222121121221212121221122121112122111111111", "positions_angstrom": [[6.79, 4.737, 8.79], [4.095, 4.961, 11.726], [2.81, 1.664, 10.507], [8.962, 5.868, 11.83], [0.617, 8.298, 5.52], [5.634, 7.336, 8.201], [3.816, 4.503, 10.19], [6.863, 6.361, 8.65], [9.093, 9.98, 10.998], [8.092, 10.269, 7.596], [0.619, 5.64, 5.656], [4.9, 8.016, 9.44], [3.835, 1.949, 5.03], [0.667, 4.243, 6.486], [4.625, 6.351, 7.375], [8.202, 0.136, 6.002], [4.425, 3.103, 7.271], [7.179, 9.641, 5.19], [0.771, 4.534, 8.084], [8.822, 2.155, 8.23], [4.677, 1.736, 8.11], [5.301, 4.319, 9.437], [8.435, 2.931, 6.864], [2.427, 9.045, 9.585], [7.092, 3.994, 12.197], [4.357, 6.462, 12.277], [3.888, 10.385, 12.719], [1.352, 7.004, 6.116], [7.817, 1.752, 5.879], [5.42, 7.312, 5.028], [9.778, 3.491, 6.164], [10.304, 9.5, 10.028], [3.579, 0.453, 5.673], [7.896, 4.502, 14.593], [2.006, 3.444, 6.053], [3.736, 8.551, 10.402], [9.753, 10.49, 5.522], [1.272, 7.04, 7.749], [3.32, 7.368, 11.413], [5.799, 8.831, 5.595], [4.424, 9.662, 11.367], [2.869, 7.014, 5.567], [5.141, 0.21, 13.733], [7.788, 0.97, 8.645], [6.238, 1.427, 8.434], [0.658, 9.84, 6.018], [7.95, 4.361, 9.829], [2.009, 0.063, 5.463], [0.516, 6.136, 10.187], [0.725, 9.852, 7.627], [8.132, 8.775, 11.5], [8.136, 0.508, 10.159], [3.978, 0.544, 7.251], [3.627, 3.347, 5.876], [0.202, 6.168, 11.782], [1.538, 0.956, 9.775], [5.976, 8.555, 7.188], [4.214, 4.76, 5.277], [7.401, 4.099, 7.387], [9.634, 3.335, 11.619], [9.739, 0.102, 12.367], [4.112, 1.452, 9.591], [8.434, 4.314, 11.339], [1.381, 5.829, 8.865], [7.077, 3.428, 13.704], [2.923, 5.538, 9.305], [1.124, 9.962, 9.213], [0.427, 7.585, 12.453], [4.566, 9.791, 5.112], [4.319, 6.324, 5.772], [3.018, 1.127, 12.063], [2.751, 3.279, 10.454], [6.883, 4.514, 20.44], [9.47, 2.761, 21.538], [4.22, 9.763, 21.531], [7.886, 8.249, 15.918], [9.472, 9.76, 21.536], [8.323, 1.014, 21.964], [5.474, 6.262, 19.955], [2.752, 6.263, 20.151], [1.636, 4.514, 20.442], [0.434, 6.529, 17.75], [4.487, 4.457, 17.276], [9.698, 0.908, 14.112], [9.469, 6.26, 21.538], [5.514, 4.517, 21.915], [1.341, 6.238, 15.911], [6.382, 0.908, 18.376], [0.264, 8.016, 21.904], [4.178, 1.373, 17.103], [6.04, 9.696, 16.117], [1.636, 8.014, 20.434], [3.1, 9.335, 13.717], [8.322, 4.514, 21.966], [3.946, 6.664, 13.849], [0.263, 4.509, 21.912], [5.665, 2.891, 14.254], [1.786, 2.784, 16.106], [4.562, 8.433, 14.972], [5.132, 9.908, 17.894], [7.262, 6.258, 16.536], [6.885, 8.009, 20.436], [9.605, 7.809, 16.852], [2.749, 2.766, 20.154], [0.786, 0.124, 15.216], [9.742, 2.764, 16.167], [6.433, 7.988, 14.328], [0.225, 2.756, 19.956], [5.463, 2.753, 17.861], [8.004, 6.26, 20.144], [6.797, 4.427, 18.294], [5.47, 2.772, 19.955], [6.886, 1.014, 20.436], [2.749, 9.764, 20.143], [2.265, 0.694, 16.528], [5.512, 1.015, 21.903], [6.505, 1.025, 15.012], [5.659, 6.203, 17.757], [8.323, 8.007, 21.964], [9.619, 4.726, 17.744], [7.999, 2.765, 20.15], [3.073, 8.017, 21.961], [6.272, 8.142, 18.219], [4.22, 2.765, 21.541], [3.455, 9.517, 16.558], [1.634, 1.013, 20.437], [1.387, 1.174, 18.194], [3.073, 1.012, 21.962], [8.926, 7.702, 14.312], [0.222, 9.765, 19.951], [5.514, 8.014, 21.907], [7.659, 7.379, 12.729], [0.465, 3.087, 17.854], [3.072, 4.517, 21.972], [4.221, 6.264, 21.54], [8.087, 4.271, 16.576], [5.472, 9.759, 19.948], [7.909, 1.967, 13.805], [0.353, 2.589, 13.796], [6.919, 2.532, 16.472], [0.229, 6.259, 19.958], [1.607, 4.603, 18.289], [0.263, 1.009, 21.91], [7.996, 9.761, 20.154], [5.912, 6.789, 12.018], [4.424, 6.982, 16.375], [1.615, 7.874, 18.376], [0.767, 8.11, 14.572], [8.268, 10.345, 15.173], [0.495, 2.883, 15.256], [3.161, 4.978, 15.484], [0.22, 3.609, 12.637], [0.872, 4.995, 12.666]]}, "structure_after_r2SCAN": {"cell_angstrom": [10.5, 10.5, 27.0], "elements": "Si O Si O O Si Si O Si O O O O Si O Si O O O O Si O Si O O Si Si Si O O O O Si O O Si O O O Si O O O Si O Si O O O O O O O Si Si O O O O O O O Si Si Si O Si O O Si O O Hf Hf Hf Hf Hf O O O Hf Hf O Hf Hf O O O O O O Hf O O O O O O Hf Hf O Hf O O O O O O Hf O O O Hf O Hf O Hf Hf O O O O O Hf O Hf O O O O O Hf Hf O Hf Hf O O O O O O O O O O O La O Be La Be O", "tags": "111100101001000000000101111000010101001010100010101100110001111111110011222122222111221121121212111112121112121222121121221212121221122121112122111111111", "positions_angstrom": [[6.79, 4.745, 8.774], [4.067, 5.044, 11.706], [2.758, 1.759, 10.43], [8.95, 5.947, 11.781], [0.617, 8.298, 5.52], [5.634, 7.336, 8.201], [3.816, 4.571, 10.17], [6.863, 6.361, 8.65], [9.072, 10.011, 10.998], [8.092, 10.269, 7.596], [0.619, 5.64, 5.656], [4.89, 8.052, 9.419], [3.835, 1.949, 5.03], [0.667, 4.243, 6.486], [4.625, 6.351, 7.375], [8.202, 0.136, 6.002], [4.425, 3.103, 7.271], [7.179, 9.641, 5.19], [0.771, 4.534, 8.084], [8.822, 2.155, 8.23], [4.677, 1.736, 8.11], [5.303, 4.346, 9.437], [8.435, 2.931, 6.864], [2.427, 9.138, 9.561], [7.051, 4.098, 12.034], [4.328, 6.553, 12.242], [3.829, 10.534, 12.625], [1.352, 7.004, 6.116], [7.817, 1.752, 5.879], [5.42, 7.312, 5.028], [9.778, 3.491, 6.164], [10.312, 9.583, 10.045], [3.579, 0.453, 5.673], [7.705, 4.852, 14.401], [2.006, 3.444, 6.053], [3.732, 8.63, 10.364], [9.753, 10.49, 5.522], [1.272, 7.04, 7.749], [3.295, 7.459, 11.375], [5.799, 8.831, 5.595], [4.406, 9.763, 11.32], [2.869, 7.014, 5.567], [5.05, 0.389, 13.662], [7.788, 0.97, 8.645], [6.238, 1.427, 8.434], [0.658, 9.84, 6.018], [8.008, 4.402, 9.744], [2.009, 0.063, 5.463], [0.484, 6.178, 10.141], [0.725, 9.852, 7.627], [8.126, 8.78, 11.442], [8.112, 0.538, 10.167], [3.978, 0.544, 7.251], [3.627, 3.347, 5.876], [0.171, 6.28, 11.726], [1.501, 1.053, 9.681], [5.976, 8.555, 7.188], [4.214, 4.76, 5.277], [7.401, 4.099, 7.387], [9.648, 3.428, 11.528], [9.659, 0.157, 12.389], [4.093, 1.506, 9.584], [8.444, 4.402, 11.261], [1.375, 5.838, 8.852], [6.961, 3.668, 13.575], [2.926, 5.6, 9.283], [1.111, 10.028, 9.197], [0.365, 7.724, 12.335], [4.566, 9.791, 5.112], [4.319, 6.324, 5.772], [2.932, 1.24, 11.984], [2.724, 3.367, 10.397], [6.845, 4.891, 20.268], [9.432, 3.138, 21.366], [4.182, 10.14, 21.359], [7.82, 8.594, 15.81], [9.435, 10.137, 21.364], [8.286, 1.391, 21.792], [5.436, 6.638, 19.783], [2.714, 6.64, 19.979], [1.598, 4.891, 20.27], [0.34, 6.928, 17.606], [4.457, 4.816, 17.177], [9.592, 1.162, 14.033], [9.432, 6.636, 21.366], [5.476, 4.893, 21.742], [1.223, 6.634, 15.764], [6.316, 1.258, 18.195], [0.226, 8.393, 21.732], [4.257, 1.754, 16.701], [5.969, 9.957, 15.981], [1.599, 8.391, 20.262], [3.01, 9.505, 13.616], [8.284, 4.891, 21.794], [3.93, 6.835, 13.802], [0.225, 4.886, 21.74], [5.55, 3.111, 14.109], [1.734, 3.145, 15.933], [4.526, 8.709, 14.858], [5.081, 10.232, 17.739], [7.216, 6.588, 16.388], [6.848, 8.386, 20.264], [9.51, 8.206, 16.785], [2.712, 3.143, 19.982], [0.71, 0.434, 15.15], [9.693, 3.151, 15.99], [6.375, 8.234, 14.215], [0.187, 3.133, 19.784], [5.442, 3.106, 17.683], [7.966, 6.636, 19.972], [6.781, 4.77, 18.128], [5.433, 3.149, 19.783], [6.849, 1.39, 20.264], [2.711, 10.141, 19.971], [2.249, 1.05, 16.35], [5.475, 1.392, 21.731], [6.37, 1.325, 14.952], [5.636, 6.553, 17.621], [8.286, 8.383, 21.792], [9.573, 5.092, 17.591], [7.961, 3.142, 19.978], [3.035, 8.394, 21.789], [6.279, 8.502, 18.07], [4.182, 3.142, 21.369], [3.399, 9.878, 16.454], [1.596, 1.39, 20.265], [1.436, 1.569, 18.035], [3.035, 1.389, 21.79], [8.87, 7.948, 14.243], [0.184, 10.142, 19.778], [5.476, 8.391, 21.735], [7.622, 7.439, 12.717], [0.425, 3.466, 17.681], [3.035, 4.894, 21.799], [4.184, 6.641, 21.368], [8.045, 4.638, 16.399], [5.434, 10.136, 19.776], [7.825, 2.239, 13.75], [0.333, 2.748, 13.674], [6.901, 2.91, 16.314], [0.191, 6.636, 19.785], [1.576, 4.97, 18.097], [0.226, 1.386, 21.738], [7.958, 10.138, 19.982], [5.882, 6.86, 11.982], [4.363, 7.346, 16.317], [1.567, 8.238, 18.215], [0.694, 8.466, 14.395], [8.176, 10.653, 15.133], [0.446, 3.18, 15.09], [3.033, 5.318, 15.473], [0.242, 3.743, 12.518], [0.868, 5.13, 12.615]]}, "run_times": ["melt and quench of 2 cells with the learned potential PET-MAD, 64 runs (153 atoms): 1,815 to 4,744 s each on 4 vCPUs (AMD EPYC, Intel Xeon).", "r²SCAN relaxation, 127 runs (153 atoms): 96 to 649 s each on 16 vCPUs (AMD EPYC, Intel Xeon).", "HSE06 single point, 4 runs (153 atoms): 370 to 755 s each on 16 vCPUs (AMD EPYC, Intel Xeon)."]}